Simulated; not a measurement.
{"formula": "BaCaMgBi2", "space_group": "Cmc2_1", "property": "relaxed structure and formation energy", "method": {"name": "r²SCAN+rVV10", "program": "dft", "known_error": "On compounds with a large volume per atom in our tests, it missed measured formation enthalpies by 0.06 eV per atom and volumes by 1.7% on average. Its competing phases and elements may have used one too. Put on one zero, their energies agreed within 0.13 meV per atom in nine of ten, but about one magnetic run in fifty ended in another state."}, "notes": ["A learned potential took the relaxation's first steps, and DFT finished it. No distortion of lower symmetry was looked for, except any that an order of spins or orbitals brings, so the crystal may be unstable against one.", "The values with spin–orbit coupling rest on a further run, with no atom moved. All the others leave it out. In our tests on four compounds of Pb, formation energies lay 0.12 eV per atom below measured enthalpies on average without the coupling, and 0.03 below with it.", "The hull is built from a list of measured and predicted phases of these elements, in the same method. Most of those were relaxed by a learned potential and then loosely by DFT, which in a few left the potential's cell as it was.", "Without spin–orbit coupling, which lowers free atoms of Tl, Pb, Bi and Po, the cohesive energy is too high.", "A label such as Bi1 counts that element's sites, in the structure's order.", "The formation energy is relative to bcc Ba, fcc Ca, hcp Mg and rhombohedral Bi.", "Our list of phases has no other structure of this formula, so none was compared.", "Without spin–orbit coupling, the gap in r²SCAN+rVV10 of a compound of Pb, Bi or Po can be far wider than the real one, as it is in PbTe and Bi₂Te₃.", "With spin–orbit coupling a gap in r²SCAN+rVV10 is usually too narrow, so it needn't be nearer the real one than the gap without."], "caution": "Some of these results are doubtful; see the notes after them.", "values": {"formation_energy_eV_per_atom": -1.012, "energy_above_hull_meV_per_atom": 0, "cohesive_energy_eV_per_atom": 3.28, "band_gap_eV": 0.47, "gap_is_direct": false, "least_direct_gap_eV": 0.75, "density_g_per_cm3": 5.95, "volume_Å3_per_atom": 34.6, "magnetic_order": "none", "formation_energy_with_spin_orbit_eV_per_atom": -0.988, "band_gap_with_spin_orbit_eV": 0.0, "dimensions_of_bonding": 3, "is_polar": true, "nearest_neighbours_Å": {"Mg–Bi": 2.9, "Ca–Bi": 3.24, "Ba–Bi": 3.55}, "neighbours": {"Ba": "6 Bi at 3.55 to 3.92 Å, 1 Ca at 4.03 Å and 1 Mg at 4.06 Å", "Ca": "5 Bi (1 at 3.24, 2 at 3.29 and 2 at 3.31 Å), 4 Mg (2 at 3.49 and 2 at 3.73 Å), 2 Ca at 3.83 Å and 1 Ba at 4.03 Å", "Mg": "4 Bi (2 at 2.90 and 2 at 3.01 Å), 4 Ca (2 at 3.49 and 2 at 3.73 Å) and 1 Ba at 4.06 Å", "Bi1": "2 Mg at 2.90 Å (114° apart), 1 Ca at 3.24 Å and 4 Ba (2 at 3.55, 1 at 3.69 and 1 at 3.92 Å)", "Bi2": "2 Mg at 3.01 Å, 4 Ca (2 at 3.29 and 2 at 3.31 Å) and 2 Ba at 3.58 Å"}, "lowest_mixture_of_other_formulas": [{"formula": "BaCa2Bi2", "space_group": "P-3m1", "share_of_atoms": 0.5, "formation_energy_eV_per_atom": -1.133, "structure_is_by_analogy": true}, {"formula": "BaMg2Bi2", "space_group": "P-3m1", "share_of_atoms": 0.5, "formation_energy_eV_per_atom": -0.792, "structure_is_from": "the Materials Project"}], "energy_above_that_mixture_meV_per_atom": -49}, "structure": {"cell": {"a": 4.859, "b": 18.966, "c": 7.509}, "sites": [["Ba", "4a", 0, 0.1978, 0], ["Ca", "4a", 0, 0.0195, 0.2917], ["Mg", "4a", 0, 0.4067, 0.1185], ["Bi", "4a", 0, 0.1655, 0.5151], ["Bi", "4a", 0, 0.4406, 0.5102]], "relaxed_in": "r²SCAN+rVV10", "before_relaxation": {"source": "a calculated one from the Open Quantum Materials Database", "space_group": "Cmc2_1", "cell": {"a": 4.901, "b": 19.099, "c": 7.555}, "sites": [["Ba", "4a", 0, 0.1979, 0], ["Ca", "4a", 0, 0.0191, 0.2938], ["Mg", "4a", 0, 0.407, 0.1202], ["Bi", "4a", 0, 0.1654, 0.515], ["Bi", "4a", 0, 0.4401, 0.5138]]}}, "notes_on_the_results": {"notes": ["With a gap as narrow as this crystal's, r²SCAN+rVV10 can put the wrong valley lowest, as it does in Ge.", "The relaxed crystal is itself among the listed phases, one from OQMD.", "No moments survive from a start with parallel spins.", "The band gap is indirect, from Γ to the zone-boundary point k = (0, 1, 0). The least direct gap lies at a point near k = (0, 0.48, 0). Here k is in the reciprocal axes of the conventional cell.", "With spin–orbit coupling any gap is at most 0.05 eV."]}, "run_times": {"relaxation_and_ground_state": ["The learned potential PET-MAD, first guess at the structure, which DFT may not use (10 atoms): 10 s on 4 vCPUs (AMD EPYC).", "r²SCAN+rVV10 single point, 3 runs (10 atoms): from 15 s (40 k-points) to 31 s (144 k-points) on 4 vCPUs (AMD EPYC), summing to 68 s.", "r²SCAN+rVV10 relaxation (10 atoms, 48 k-points, 6 steps): 15 s on 16 vCPUs (AMD EPYC).", "r²SCAN+rVV10 single point with band energies (10 atoms, 80 k-points, bands at 102 k-points): 23 s on 16 vCPUs (AMD EPYC).", "r²SCAN+rVV10 single point with band energies, 2 runs (10 atoms, 80 k-points): 21 s (bands at 14 k-points) and 26 s (bands at 18 k-points) on 4 vCPUs (AMD EPYC).", "r²SCAN+rVV10+SOC single point with band energies, 2 runs (10 atoms, 40 k-points): 22 s (bands at 13 k-points) and 26 s (with a search for the band edges over many further k-points) on 16 vCPUs (AMD EPYC).", "Together these used 31 vCPU-minutes."]}}